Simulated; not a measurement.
{"title": "Ligand's decomposition on a metal, on bare Co(0001): first NMe₂ is adsorbed alone; and in this step it breaks at its C–H bond", "sort": "ligand's decomposition on a metal", "process": "Steps of this sort occur in chemical vapour and atomic layer deposition. These molecules and this surface are one of many combinations that were calculated for comparison, and need not be a working process.", "equation": "NMe₂* → MeN=CH₂* + H*", "notation": "A star marks what is bound to the surface.", "surface": "bare Co(0001), carrying the product of HNMe₂ → NMe₂* + H", "molecules": ["HNMe₂, dimethylamine"], "series": [{"series": "on several surfaces: first NMe₂ is adsorbed alone; and in this step it breaks at its C–H bond", "what_changes": "the surface", "here": "bare Co(0001)"}, {"series": "on bare Co(0001): first L is adsorbed alone; and in this step it breaks at its C–H bond", "what_changes": "the ligand L", "here": "NMe₂"}], "method": {"slab": "The slab was cut from the bulk crystal, with 4 atomic layers. The lowest 2 are held at the bulk's places. The cell has r²SCAN+rVV10's own lattice constants. For this record DFT relaxed all but the 32 held atoms of the slab's 73 (Co₆₄C₂H₆N), in a periodic cell of 9.85 by 9.85 Å at 120° (0.84 nm²) that is 22.5 Å high.", "dft": "Plane-wave PAW DFT in our DFT code, with a cutoff of 510 eV (around which the plane waves fade out), a 3×3 mesh of k-points shifted from Γ by 0.5 and 0.5 of a step, Gaussian smearing of 0.2 eV and a dipole correction. Structures were converged on r²SCAN+rVV10's own forces, to 0.03 eV/Å unless a doubt says otherwise, by our optimiser, in which a learned potential only chooses the next point. Each energy is then a single point with a search for lower electronic states, magnetic ones included. That search keeps the metal's magnetic order.", "search": "Paths were searched with the potential PET-OMat (PET-OMat-S 1.0, learned from PBE with spin), with D3(BJ) added. From 9 choices of reacting atoms it relaxed 195 poses with the bonds half made, tried to climb from 7 of them to saddles, and drove the bonds from 20 other starts, and found 27 paths, repeats included. The choices were of these sorts: with the ligand's H brought to a Co atom bonded to nine Co; with the ligand's H brought to a Co atom bonded to nine Co and one N. A second learned potential made 134 further searches for saddles. 8 of the lowest paths were then tried in DFT. The record gives one that runs downhill from the gas if there is one, and otherwise the lowest, preferring those without side reactions. Each saddle has a negative curvature in DFT, and was followed down on both sides. A lower path, or another reaction altogether, may exist.", "zero_point_terms": "They are harmonic, from the vibrations of 11 atoms at and around the reacting bonds, with all the others held. Each is for r²SCAN+rVV10's own states, and needn't suit a method whose value is between others.", "warnings": "The optimiser's points go through the program's interface for dynamics, which can warn of a trajectory's energy whenever the search jumps to an unrelated structure. A real change of electronic state at a given structure shows against its single point, and is then listed as a doubt."}, "known_errors": ["This sort of step passed our check against measurements. Against 3 measured barriers to breaking a C–H bond of an alkyl or of formate, on Cu and Al, with zero-point terms added, r²SCAN+rVV10 was off by 0.17 eV on average (16% of their mean size), and too low in each. On the same structures the error was 0.20 eV (19%) in rev-vdW-DF2, 0.23 eV (22%) in RPBE. Of 2 differences over 0.3 eV between those cases, r²SCAN+rVV10 had the right sign in 2, and was off by 0.21 eV (30%) on average. One reference rests on a desorption peak with an assumed prefactor, and no other bond or metal was checked.", "In 97 random steps of this kind, searched with one potential, a second search with twice the tries found a path more than 0.1 eV lower, or one with no barrier, in 16, where barriers averaged 0.9 eV. Three slower ones hadn't ended, and neither search can find a mechanism that wasn't among its routes.", "On our structures, mostly of non-metals, VASP's single points repeated 133 of r²SCAN+rVV10's barriers to 0.008 eV on average (1% of their mean size), and 159 reaction energies to 0.012 eV (1%). A finer k-mesh moved such values by under 0.01 eV on average (under 1%), and by 0.17 eV at most.", "Energies are electronic ones, extrapolated to no smearing, with no zero-point, thermal or entropy terms and no spin–orbit coupling. They hold for this slab and coverage, and the slab's size wasn't varied for this case."], "reacting_bonds": {"site_and_mechanism": "with the ligand's H brought to a Co atom bonded to nine Co and one N", "bonds_to_break": ["C65–H68"], "pairs_that_the_search_drew_together": ["H68–Co52"], "bonds_free_to_break_or_stay": ["N66–Co52", "N66–Co53"]}, "outcome": "One saddle was found on the path.", "values": [{"quantity": "barrier", "definition": "The energy of the saddle less that of the surface before the step.", "eV": {"r²SCAN+rVV10": 0.68, "rev-vdW-DF2": 0.74, "RPBE": 0.83}, "agreement": "The slab's 2 methods with dispersion span 0.06 eV, or 9% of r²SCAN+rVV10's value.", "zero_point_term_to_add_eV": {"r²SCAN+rVV10": -0.15}}, {"quantity": "reverse barrier", "definition": "The energy of the saddle less that of the path's end.", "eV": {"r²SCAN+rVV10": 0.66, "rev-vdW-DF2": 0.7, "RPBE": 0.63}, "agreement": "The slab's 2 methods with dispersion span 0.04 eV, or 6% of r²SCAN+rVV10's value.", "zero_point_term_to_add_eV": {"r²SCAN+rVV10": -0.02}}, {"quantity": "reaction energy", "definition": "The energy of the path's end less that of the surface before the step. It's negative where the step releases energy. The product is the minimum in which this path ends, and may not be the lowest.", "eV": {"r²SCAN+rVV10": 0.02, "rev-vdW-DF2": 0.04, "RPBE": 0.2}, "agreement": "The slab's 2 methods with dispersion agree on the sign, and span 0.02 eV.", "zero_point_term_to_add_eV": {"r²SCAN+rVV10": -0.13}}, {"quantity": "reaction energy to the lowest product found", "definition": "The same equation's energy, to the lowest product of a separate search over sites and conformers, which a learned potential proposed and DFT relaxed. No path to that product was calculated. This case's series take this value. Its route or site, before it relaxed: with the ligand's H brought to a Co atom bonded to nine Co and one N. In it N66 is bonded to C67, C65, Co52 and Co53; C67 is bonded to H71, H72, N66, Co52 and Co56; H73 is bonded to Co58, Co57 and Co53.", "eV": {"r²SCAN+rVV10": -0.23, "rev-vdW-DF2": -0.18, "RPBE": -0.01}}], "rate_constants": {"about": "log₁₀ of rates in s⁻¹ over one saddle at one site, by harmonic transition-state theory. Each takes its method's energies, and r²SCAN+rVV10's quantum vibrations of the atoms that the zero-point terms cover, with those under 50 cm⁻¹ raised to that. The spread is that of the methods with dispersion. It isn't the whole error, since tunnelling, other paths, anharmonic motion and the other atoms' entropy are left out. None is given where a barrier is too low for the theory, or from a molecule that the method binds by under 3kT. They haven't been checked against measurements, and aren't rates of growth or etching.", "tables": [{"of": "From the surface before the step over the saddle.", "rates": [{"celsius": 100, "log10_per_second": {"r²SCAN+rVV10": 5.6, "rev-vdW-DF2": 4.8, "RPBE": 3.6}, "spread_in_decades": 0.8}, {"celsius": 200, "log10_per_second": {"r²SCAN+rVV10": 7.2, "rev-vdW-DF2": 6.6, "RPBE": 5.6}, "spread_in_decades": 0.6}, {"celsius": 300, "log10_per_second": {"r²SCAN+rVV10": 8.2, "rev-vdW-DF2": 7.7, "RPBE": 6.9}, "spread_in_decades": 0.5}, {"celsius": 400, "log10_per_second": {"r²SCAN+rVV10": 9.0, "rev-vdW-DF2": 8.5, "RPBE": 7.9}, "spread_in_decades": 0.5}]}, {"of": "Backwards from the path's end over the saddle.", "rates": [{"celsius": 100, "log10_per_second": {"r²SCAN+rVV10": 4.5, "rev-vdW-DF2": 4.0, "RPBE": 4.9}, "spread_in_decades": 0.5}, {"celsius": 200, "log10_per_second": {"r²SCAN+rVV10": 6.4, "rev-vdW-DF2": 6.0, "RPBE": 6.7}, "spread_in_decades": 0.4}, {"celsius": 300, "log10_per_second": {"r²SCAN+rVV10": 7.7, "rev-vdW-DF2": 7.3, "RPBE": 7.9}, "spread_in_decades": 0.4}, {"celsius": 400, "log10_per_second": {"r²SCAN+rVV10": 8.6, "rev-vdW-DF2": 8.3, "RPBE": 8.8}, "spread_in_decades": 0.3}]}]}, "states": {"about": "All of these are r²SCAN+rVV10's, unless a key names another method. An atom's number is its place in the cell, and a bonded neighbour is any atom within about 1.3 times the sum of the covalent radii, which at a saddle can be a mere contact. Energies count from the surface before the step, with any arriving gas far away. An imaginary wavenumber is from DFT's curvature along a direction that the optimiser's model gave, so its size is a lower limit. Atoms' moments are Hirshfeld's. A d band's centre is taken from 10 eV below the Fermi level to 5 eV above. The dipole is the whole cell's, and is positive where its positive end is on top.", "in_order": [{"state": "the surface before the step", "is": "a minimum", "energy_eV": 0.0, "lengths_Å": {"C65–H68": 1.1, "H68–Co52": 3.08, "N66–Co52": 2.0, "N66–Co53": 2.0}, "bonded_neighbours_Å": {"Co52": "N66 2.00, 9 Co at 2.45 to 2.54", "Co53": "N66 2.00, 9 Co at 2.45 to 2.54", "C65": "H69 1.10, H70 1.10, H68 1.10, N66 1.47", "N66": "C67 1.47, C65 1.47, Co52 2.00, Co53 2.00", "H68": "C65 1.10"}, "bader_charges_e": {"Co52": 0.18, "Co53": 0.18, "C65": 0.35, "N66": -1.11, "H68": -0.03}, "moments_muB": {"cell": 114.84, "Co52": 1.76, "Co53": 1.76, "C65": 0.0, "N66": 0.07, "H68": -0.01}, "work_function_eV": 4.27, "d_band_centres_from_the_fermi_level_eV": {"Co52": -1.72, "Co53": -1.72}, "cell's_moment_by_method_muB": {"r²SCAN+rVV10": 114.8, "rev-vdW-DF2": 106.2, "RPBE": 107.3}, "dipole_e_Å": 0.41}, {"state": "the path's start", "is": "a minimum", "energy_eV": 0.0, "lengths_Å": {"C65–H68": 1.1, "H68–Co52": 3.08, "N66–Co52": 1.99, "N66–Co53": 2.0}}, {"state": "the saddle", "is": "a saddle", "energy_eV": 0.68, "lengths_Å": {"C65–H68": 1.49, "H68–Co52": 1.61, "N66–Co52": 2.08, "N66–Co53": 1.99}, "imaginary_wavenumber_per_cm": 938, "bonded_neighbours_Å": {"Co52": "H68 1.61, N66 2.08, C65 2.11, 9 Co at 2.45 to 2.56", "Co53": "N66 1.99, 9 Co at 2.45 to 2.53", "C65": "H69 1.09, H70 1.10, N66 1.39, Co52 2.11", "N66": "C65 1.39, C67 1.47, Co53 1.99, Co52 2.08", "H68": "Co52 1.61"}, "bader_charges_e": {"Co52": 0.14, "Co53": 0.19, "C65": 0.32, "N66": -1.16, "H68": -0.12}, "moments_muB": {"cell": 115.03, "Co52": 1.48, "Co53": 1.81, "C65": -0.01, "N66": 0.09, "H68": 0.0}, "work_function_eV": 3.99, "dipole_e_Å": 0.55}, {"state": "the path's end", "is": "a minimum", "energy_eV": 0.02, "lengths_Å": {"C65–H68": 2.43, "H68–Co52": 1.73, "N66–Co52": 2.04, "N66–Co53": 1.97}, "bonded_neighbours_Å": {"Co52": "H68 1.73, N66 2.04, C65 2.06, 9 Co at 2.46 to 2.61", "Co53": "N66 1.97, 9 Co at 2.42 to 2.55", "C65": "H69 1.09, H70 1.14, N66 1.38, Co52 2.06, Co49 2.16", "N66": "C65 1.38, C67 1.46, Co53 1.97, Co52 2.04", "H68": "Co63 1.64, Co52 1.73, Co64 1.78"}, "bader_charges_e": {"Co52": 0.24, "Co53": 0.18, "C65": 0.23, "N66": -1.19, "H68": -0.33}, "moments_muB": {"cell": 114.59, "Co52": 1.43, "Co53": 1.77, "C65": -0.05, "N66": 0.02, "H68": -0.01}, "work_function_eV": 4.08, "dipole_e_Å": 0.5, "other_bonds_since_the_reactants": "Co49–C65, Co49–H70, Co52–C65, Co63–H68 and Co64–H68 formed"}]}, "structures": {"about": "Positions in Å of the reacting groups and the atoms that hold them, with the vacuum along +z. The slab is periodic in its plane, so two bonded atoms may be printed a cell apart. The minima and saddles are r²SCAN+rVV10's.", "the path's start": "Co49 -3.73 9.27 11.96; Co52 -2.48 7.13 12.15; Co53 -1.25 9.25 12.15; Co63 -3.68 4.99 11.98; Co64 -4.93 7.10 11.97; C65 -2.84 8.77 14.61; N66 -1.84 8.17 13.73; C67 -0.81 7.58 14.59; H68 -3.68 9.22 14.06; H69 -3.28 8.01 15.28; H70 -2.40 9.57 15.22", "the saddle": "Co49 -3.73 9.28 11.95; Co52 -2.47 7.09 12.24; Co53 -1.24 9.27 12.15; Co63 -3.70 4.98 12.00; Co64 -4.95 7.09 11.97; C65 -2.84 7.85 14.17; N66 -1.53 8.14 13.77; C67 -0.51 7.58 14.66; H68 -3.58 6.83 13.38; H69 -2.92 7.24 15.08; H70 -3.54 8.68 14.17", "the path's end": "Co49 -3.73 9.28 12.03; Co52 -2.51 7.15 12.28; Co53 -1.18 9.27 12.08; Co63 -3.69 4.94 12.00; Co64 -4.97 7.08 12.01; C65 -3.01 8.37 13.86; N66 -1.64 8.30 13.73; C67 -0.88 7.67 14.80; H68 -3.77 6.22 13.02; H69 -3.48 7.81 14.67; H70 -3.45 9.42 13.82"}, "run_times": ["search for the lowest product with the learned potential PET-OMat and D3(BJ), 2 runs (73 to 74 atoms): 97 to 184 s each on 16 vCPUs (AMD EPYC).", "first guesses at the step's saddles with the learned potential PET-OMat and D3(BJ), 2 runs (73 to 74 atoms): 132 to 136 s each on 16 vCPUs (AMD EPYC).", "relaxations with a learned potential, and not DFT, 2 runs (73 atoms): 25 to 34 s each on one shared H100.", "checks of the proposed structures with the learned potential PET-OMat and D3(BJ), 3 runs (73 to 74 atoms): 15 to 42 s each on 8 vCPUs (AMD EPYC, Intel Xeon).", "r²SCAN+rVV10 relaxation in our DFT code, with the learned potential PET-OMat choosing the steps, 8 runs (64 to 73 atoms): 479 to 1,111 s each on 16 vCPUs (AMD EPYC, Intel Xeon).", "r²SCAN+rVV10 single point in our DFT code, with a search for lower electronic states, 11 runs (64 to 73 atoms): 277 to 574 s each on 16 vCPUs (AMD EPYC, AMD EPYC 9755, Intel Xeon 6975P-C).", "r²SCAN+rVV10 relaxation of a molecule in our DFT code, with the learned potential PET-MAD choosing the steps (10 atoms): 24 s on 8 vCPUs (AMD EPYC).", "r²SCAN+rVV10 single point of a molecule in our DFT code, with a search for lower electronic states (10 atoms): 20 s on 8 vCPUs (AMD EPYC).", "search for the step's paths with the learned potential PET-OMat and D3(BJ) (73 atoms): 672 s on 16 vCPUs (AMD EPYC).", "searches for saddles and their ends with a learned potential, and not DFT, 3 runs (73 atoms): 3 to 24 s each on one shared H100.", "turning groups about their bonds, with no energies: 3 s on 4 vCPUs (AMD EPYC).", "r²SCAN+rVV10 search for saddles and their ends in our DFT code, with the learned potential PET-OMat choosing the steps (73 atoms): 7,287 s on 16 vCPUs (AMD EPYC).", "rev-vdW-DF2 single point in our DFT code, with a search for lower electronic states, 2 runs (73 atoms): 179 to 249 s each on 16 vCPUs (AMD EPYC, AMD EPYC 9755).", "RPBE single point in our DFT code, with a search for lower electronic states, 2 runs (73 atoms): 196 to 237 s each on 16 vCPUs (AMD EPYC, Intel Xeon 6975P-C).", "rev-vdW-DF2 single points on 2 structures in our DFT code, with a search for lower electronic states (73 atoms): 416 s on 16 vCPUs (Intel Xeon 6975P-C).", "RPBE single points on 2 structures in our DFT code, with a search for lower electronic states (73 atoms): 411 s on 16 vCPUs (Intel Xeon 6975P-C).", "r²SCAN+rVV10 force constants by finite differences in our DFT code, 3 runs (73 atoms): 3,443 to 4,286 s each on 16 vCPUs (AMD EPYC 9755, Intel Xeon, Intel Xeon 6975P-C)."]}